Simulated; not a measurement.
{"formula": "CaMnB4", "space_group": "Pbam", "property": "relaxed structure and formation energy", "method": {"name": "r²SCAN", "program": "dft", "known_error": "On magnetic metals in our tests, it missed measured formation enthalpies by 0.08 eV per atom and volumes by 2% on average. Its competing phases and elements may have used any of our builds. Put on one zero, their energies agreed within 0.13 meV per atom in nine of ten, but about one magnetic run in fifty ended in another state."}, "notes": ["A learned potential took the relaxation's first steps, and DFT finished it. No distortion of lower symmetry was looked for, except any that an order of spins or orbitals brings, so the crystal may be unstable against one.", "The hull is built from a list of measured and predicted phases of these elements, in the same method. Most of those were relaxed by a learned potential and then loosely by DFT, which in a few left the potential's cell as it was.", "In our tests the cohesive energies of 22 transition metals missed by 0.4 eV per atom on average, and a compound carries its elements' errors in proportion.", "The states at the Fermi level are averaged over about 0.1 eV.", "A label such as B1 counts that element's sites, in the structure's order.", "Our list of phases has no other structure of this formula, so none was compared.", "r²SCAN can give a metal moments that are too large, or that the real one lacks, and can choose the wrong order."], "structure": {"cell": {"a": 5.965, "b": 11.544, "c": 3.368}, "sites": [["Ca", "4g", 0.1243, 0.1515, 0], ["Mn", "4g", 0.1291, 0.4149, 0], ["B", "4h", 0.0257, 0.69, 0.5], ["B", "4h", 0.1128, 0.5463, 0.5], ["B", "4h", 0.1389, 0.9682, 0.5], ["B", "4h", 0.2194, 0.8164, 0.5]], "relaxed_in": "r²SCAN", "before_relaxation": {"source": "a calculated one from the Alexandria database", "space_group": "Pbam", "cell": {"a": 5.933, "b": 11.488, "c": 3.361}, "sites": [["Ca", "4g", 0.1229, 0.152, 0], ["Mn", "4g", 0.1208, 0.4211, 0], ["B", "4h", 0.0236, 0.6904, 0.5], ["B", "4h", 0.113, 0.5467, 0.5], ["B", "4h", 0.1389, 0.9671, 0.5], ["B", "4h", 0.2213, 0.8176, 0.5]]}}, "values": {"formation_energy_eV_per_atom": -0.437, "energy_above_hull_meV_per_atom": 10, "cohesive_energy_eV_per_atom": 5.45, "band_gap_eV": 0.0, "states_at_fermi_level_per_eV_per_atom": 0.14, "unenhanced_sommerfeld_coefficient_mJ_per_K2_per_mol_of_atoms": 0.33, "density_g_per_cm3": 3.96, "volume_Å3_per_atom": 9.66, "magnetic_order": "antiferromagnetic", "kind_of_order_is_decided_in_this_method": true, "net_moment_μB_per_formula_unit": 0.0, "dimensions_of_bonding": 3, "is_polar": false, "nearest_neighbours_Å": {"B–B": 1.72, "Mn–B": 2.22, "Ca–B": 2.6}, "neighbours": {"Ca": "14 B at 2.60 to 2.72 Å and 4 Mn at 3.04 to 3.11 Å", "Mn": "10 B (2 at 2.22, 4 at 2.26 and 4 at 2.27 Å), 1 Mn at 2.50 Å and 4 Ca at 3.04 to 3.11 Å", "B1": "3 B (1 at 1.74, 1 at 1.83 and 1 at 1.86 Å), 2 Mn at 2.27 Å and 4 Ca (2 at 2.64 and 2 at 2.72 Å)", "B2": "3 B (1 at 1.72, 1 at 1.73 and 1 at 1.74 Å), 4 Mn (2 at 2.26 and 2 at 2.27 Å) and 2 Ca at 2.60 Å", "B3": "3 B (1 at 1.73, 1 at 1.81 and 1 at 1.82 Å), 2 Mn at 2.26 Å and 4 Ca (2 at 2.68 and 2 at 2.71 Å)", "B4": "3 B (1 at 1.82, 1 at 1.83 and 1 at 1.86 Å), 2 Mn at 2.22 Å and 4 Ca (2 at 2.68 and 2 at 2.71 Å)"}, "shortest_distances_of_other_pairs_Å": {"Ca–Ca": 3.37}, "lowest_mixture_of_other_formulas": [{"formula": "CaB4", "space_group": "P4/mbm", "share_of_atoms": 0.625, "formation_energy_eV_per_atom": -0.466, "structure_is_from": "the Materials Project"}, {"formula": "MnB", "space_group": "Pnma", "share_of_atoms": 0.333, "formation_energy_eV_per_atom": -0.468, "structure_is_from": "the Materials Project"}, {"formula": "Ca", "share_of_atoms": 0.042}], "energy_above_that_mixture_meV_per_atom": 10}, "notes_on_the_results": {"notes": ["The formation energy is relative to fcc Ca, antiferromagnetic δ-Mn (lower in r²SCAN than its usual form) and α-rhombohedral B.", "The relaxed crystal is itself among the listed phases, one from Alexandria."]}, "run_times": {"relaxation_and_ground_state": ["The learned potential PET-OMat, first guess at the structure, which DFT may not use (24 atoms): 8 s on 4 vCPUs (AMD EPYC).", "r²SCAN single point (24 atoms, 48 k-points, spin-polarised): 20 s on 4 vCPUs (Intel Xeon).", "r²SCAN single point, 24 runs: from 9 s (24 atoms, 216 k-points, light settings) to 61 s (24 atoms, 360 k-points, spin-polarised) on 16 vCPUs, summing to 11 min.", "r²SCAN relaxation, 3 runs (24 atoms, 180 k-points): from 22 s (7 steps) to 70 s (spin-polarised, 5 steps) on 16 vCPUs (Intel Xeon), summing to 1.9 min.", "r²SCAN single point with band energies (24 atoms, 360 k-points, bands at 176 k-points, spin-polarised): 98 s on 16 vCPUs (Intel Xeon).", "Together these used 4.0 vCPU-hours."]}}